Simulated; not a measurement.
{"formula": "Mn4FeCo3", "space_group": "Immm", "property": "Bader charges", "method": {"name": "r²SCAN, with Bader's analysis of the density", "program": "our DFT code", "known_error": "In our tests on over 100 crystals, our DFT code's and VASP's mean charges of an element differed by 0.01 e in the median, and by about 0.3 e at most, in perchlorates, where our DFT code's match a calculation with all the electrons."}, "notes": ["Sites are numbered by element in the order of the structure's list, and are given only where an element's atoms differ by 0.05 e or more.", "A Bader charge is not an oxidation state: in a salt it's usually smaller, and in an alloy it also counts how the atoms share the space.", "Our own script averages the atoms' charges, and gives any maximum of the density on a bond between two like atoms of a non-metal or metalloid to those atoms.", "Electrons between the atoms, as in an electride, count as an atom's unless the density has a maximum there.", "The remaining notes are on the crystal's structure and ground state.", "r²SCAN puts the magnetic metals Cr, Fe and Co too low in energy beside many of their compounds, so one that has been made can seem unstable, most of all where that element is among its competing phases.", "r²SCAN can give a metal moments that are too large, or that the real one lacks, and can choose the wrong order.", "r²SCAN's large moments on Mn made several metals' volumes over 5% too large in our tests."], "structure": {"cell": {"a": 2.934, "b": 4.081, "c": 16.163}, "sites": [["Mn", "4i", 0, 0, 0.2507], ["Mn", "4j", 0.5, 0, 0.3781], ["Fe", "2a", 0, 0, 0], ["Co", "2c", 0.5, 0.5, 0], ["Co", "4j", 0.5, 0, 0.1234]], "relaxed_in": "r²SCAN", "starting_structure": "a calculated one from the Alexandria database"}, "values": {"mean_charges_e": {"Mn": 0.25, "Fe": 0.26, "Co": -0.42}, "charges_of_unlike_sites_e": {"Mn1": 0.13, "Mn2": 0.37, "Co1": -0.38, "Co2": -0.44}, "mean_basin_volumes_Å3": {"Mn": 11.7, "Fe": 11.4, "Co": 12.8}}, "ground_state": {"method": "r²SCAN", "program": "our DFT code", "energy_above_hull_meV_per_atom": 58, "magnetic_order": "antiferromagnetic"}, "notes_on_the_results": {"notes": ["The remaining notes are on the crystal's structure and ground state.", "The crystal's relaxation began in space group C2/m with 8 atoms in the primitive cell, and ended within 0.03 Å of the higher symmetry of space group Immm."]}, "run_times": {"this_property": ["Our DFT code, r²SCAN single point with Bader charges (16 atoms, 432 k-points, spin-polarised): 73 s on 16 vCPUs (AMD EPYC)."]}}